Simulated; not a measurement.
{"formula": "TlInTe2", "space_group": "I4/mcm", "property": "Seebeck coefficient against doping and temperature", "of": {"carriers": "holes"}, "method": {"name": "Boltzmann equation at a constant relaxation time, on HSE06's bands with spin–orbit coupling, as our own script fitted them to its levels and r²SCAN's", "program": "The DFT code and BoltzTraP2 26.3.1", "known_error": "In our tests on 16 doped crystals with gaps under 1 eV in r²SCAN, it missed 66 measured coefficients by 20 μV/K in the median, and nine in ten by under 70."}, "notes": ["BoltzTraP2 interpolated the bands from 230 k-points that symmetry leaves distinct, and misses further points near the edges by about 1 meV.", "Each mass is that of one parabolic band with as many holes and the same conductivity or Seebeck coefficient. Those are of the holes alone, and count the undoped crystal's own among them.", "The values without an axis are for grains of all orientations side by side.", "While one sign of carrier conducts, the coefficient depends on how the relaxation time changes with energy, and not on its length. The second set of values has scattering in proportion to the density of states, which in doped crystals missed measurements by more, nearly always falling short, and sometimes had the wrong sign.", "Doping only moves the Fermi level in the static crystal's bands, which is crude at 10²¹ per cm³. Phonon drag and polarons are left out, and whether the crystal can be so doped or so heated isn't calculated.", "The remaining notes are on the crystal's structure and ground state.", "Without spin–orbit coupling, a narrow gap in r²SCAN+rVV10 of a compound of Sb, Te, Hg or Tl can be too wide as well as too narrow."], "caution": "Some of these results are doubtful; see the notes after them.", "values": {"net_doping_per_cm3": [1e+18, 1e+19, 1e+20, 1e+21], "seebeck_coefficient_microvolt_per_K": {"300 K": [398, 207, 63, null], "600 K": [486, 291, 119, 51], "900 K": [358, 345, 167, 73]}, "seebeck_coefficient_with_scattering_by_density_of_states_microvolt_per_K": {"300 K": [350, 164, 33, null], "600 K": [434, 240, 71, -43], "900 K": [413, 286, 104, -32]}, "seebeck_coefficient_by_axis_microvolt_per_K": {"a": {"300 K": [396, 205, 61, null], "600 K": [482, 286, 113, 32], "900 K": [400, 338, 157, 49]}, "c": {"300 K": [418, 228, 83, null], "600 K": [521, 327, 155, 95], "900 K": [152, 394, 222, 126]}}, "conductivity_over_relaxation_time_1e18_per_ohm_m_s": {"300 K": [0.071, 0.7, 6.0, null], "600 K": [0.064, 0.63, 5.6, 30], "900 K": [0.073, 0.56, 5.1, 28]}, "conductivity_over_relaxation_time_by_axis_1e18_per_ohm_m_s": {"a": {"300 K": [0.097, 0.95, 7.9, null], "600 K": [0.086, 0.84, 7.3, 32], "900 K": [0.092, 0.73, 6.4, 29]}, "c": {"300 K": [0.019, 0.19, 2.2, null], "600 K": [0.021, 0.21, 2.3, 27], "900 K": [0.037, 0.23, 2.4, 26]}}, "undoped_seebeck_coefficient_microvolt_per_K": {"600 K": -154, "900 K": -144}, "undoped_seebeck_coefficient_with_scattering_by_density_of_states_microvolt_per_K": {"600 K": 280, "900 K": 179}, "undoped_seebeck_coefficient_by_axis_microvolt_per_K": {"a": {"600 K": 11, "900 K": -23}, "c": {"600 K": -624, "900 K": -447}}, "undoped_conductivity_over_relaxation_time_1e18_per_ohm_m_s": {"600 K": 0.0019, "900 K": 0.05}, "undoped_conductivity_over_relaxation_time_by_axis_1e18_per_ohm_m_s": {"a": {"600 K": 0.0021, "900 K": 0.054}, "c": {"600 K": 0.0015, "900 K": 0.043}}, "undoped_carriers_of_each_sign_per_cm3": {"600 K": 1.3e+16, "900 K": 3.8e+17}, "fermi_level_below_the_valence_band_top_eV": {"300 K": [-0.06, 0.01, 0.15, null], "600 K": [-0.17, -0.04, 0.13, 0.48], "900 K": [-0.3, -0.12, 0.1, 0.44]}, "conductivity_mass_in_electron_masses": {"300 K": [0.4, 0.4, 0.47, null], "600 K": [0.44, 0.44, 0.5, 0.94], "900 K": [0.5, 0.5, 0.56, 1.0]}, "seebeck_mass_in_electron_masses": {"300 K": [0.48, 0.47, 0.47, null], "600 K": [0.47, 0.47, 0.48, 0.85], "900 K": [0.49, 0.5, 0.52, 0.84]}, "highest_power_factor_over_relaxation_time_1e10_W_per_m_K2_s": {"300 K": 3.3, "600 K": 8.2, "900 K": 15}, "doping_at_that_power_factor_per_cm3": {"300 K": 2e+19, "600 K": 6e+19, "900 K": 1e+21}, "seebeck_coefficient_at_that_power_factor_microvolt_per_K": {"300 K": 144, "600 K": 148, "900 K": 73}, "with_a_coefficient_of_at_least_100_microvolt_per_K": {"highest_power_factor_over_relaxation_time_1e10_W_per_m_K2_s": {"900 K": 15}, "doping_at_that_power_factor_per_cm3": {"900 K": 2e+20}, "seebeck_coefficient_at_that_power_factor_microvolt_per_K": {"900 K": 136}}, "gap_of_these_bands_eV": 0.84}, "structure": {"cell": {"a": 8.524, "c": 7.22}, "sites": [["Tl", "4a", 0, 0, 0.25], ["In", "4b", 0, 0.5, 0.25], ["Te", "8h", 0.1803, 0.6803, 0]], "relaxed_in": "r²SCAN+rVV10", "starting_structure": "a measured one from the Crystallography Open Database"}, "ground_state": {"method": "r²SCAN+rVV10", "program": "dft", "energy_above_hull_meV_per_atom": 0, "magnetic_order": "none"}, "notes_on_the_results": {"notes": ["The bands are r²SCAN's, corrected by a fit to HSE06's own levels at 36 k-points. Near the edges the fit misses a point that is left out of it by about 3 meV, on average.", "The bands have a gap of 0.84 eV, against a gap of 0.64 eV in r²SCAN with spin–orbit coupling.", "Within 0.3 eV of their top, the valence bands have maxima at the zone-boundary point k = (1, 0, 0) (one valley). Here k is in the reciprocal axes of the conventional cell. Valleys with a barrier of under 15 meV between them count as one.", "The undoped crystal's own electrons and holes change the coefficient by 10 μV/K or more up to 10¹⁸ per cm³ at 900 K, and the second set's often at heavier doping and lower temperature too. Those values hang on the gap, and on giving electrons and holes the same relaxation time.", "The undoped values hang on the gap, and the coefficient above all on the assumption that electrons and holes have the same relaxation time. At 600 and 900 K the two sets disagree even in its sign, so the bands alone don't settle it. At 600 K they hold only for a perfect crystal, since a real one's defects can outnumber so few carriers. At 300 K the gap is too wide for the sums to give them.", "A null Seebeck coefficient at one doping is where the Fermi level would lie over 0.5 eV beyond the gap, which wasn't calculated.", "The highest power factor is sought among the dopings of 10¹⁷ to 10²¹ per cm³ that give the coefficient the carriers' own sign, and leave the Fermi level within 0.5 eV of the gap. At 900 K it is still rising at one of those limits. At 900 K its coefficient is under 100 μV/K in size, so the carriers' own conduction of heat would leave a poor thermoelectric."]}, "run_times": {"this_property": ["r²SCAN single point, 2 runs (8 atoms): 5 s (32 k-points) and 13 s (144 k-points) on 4 vCPUs (AMD EPYC).", "r²SCAN single point with band energies, 6 runs (8 atoms, 5×5×5 k-mesh): from 9 s to 14 s (both of those: bands at 10 k-points) on 4 vCPUs (AMD EPYC), summing to 64 s.", "r²SCAN+SOC single point with band energies, 5 runs (8 atoms, 4×4×4 k-mesh): from 14 s (bands at 23 k-points) to 25 s (bands at 96 k-points) on 16 vCPUs, summing to 91 s.", "r²SCAN+SOC single point with band energies, 2 runs (8 atoms, 4×4×4 k-mesh, bands at 6 k-points): 21 to 30 s each on 4 vCPUs (Intel Xeon).", "Gaussian-process model of a hybrid's correction to the bands, 3 runs: 1 s each on 4 vCPUs (AMD EPYC), summing to 3 s.", "HSE06+SOC single point with band energies, 2 runs (8 atoms, 3×3×3 k-mesh, light settings): 1.8 min (bands at 18 k-points) and 2.1 min (bands at 12 k-points) on 16 vCPUs (Intel Xeon).", "BoltzTraP2, band interpolation and Boltzmann transport (8 atoms, 6 bands, 230 irreducible k-points): 9 s on 4 vCPUs (AMD EPYC).", "BoltzTraP2, band interpolation and search for valleys (8 atoms, 6 bands, 230 irreducible k-points): 7 s on 4 vCPUs (AMD EPYC).", "Together these used 96 vCPU-minutes."]}}